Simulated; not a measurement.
{"formula": "Co2TiSn", "space_group": "Fm-3m", "property": "relaxed structure and ground state", "method": {"name": "PBEsol", "program": "dft", "in_general": "The crystal is relaxed with density functional theory in a plane-wave PAW code, using PBEsol, a GGA functional, with spin. DFT starts from a learned potential's guess (PET-MAD or PET-OMat) where that lies near the starting structure, and from the starting structure too where the guess goes far. A few collinear magnetic orders are tried wherever a moment survives, and the relaxation keeps the starting symmetry unless such an order lowers it. All this is at 0 K, for perfectly ordered crystals, without zero-point energy, spin–orbit coupling, a Hubbard U or long-range dispersion forces."}, "structure": {"cell": {"a": 6.006}, "sites": [["Co", "8c", 0.25, 0.25, 0.25], ["Ti", "4a", 0, 0, 0], ["Sn", "4b", 0.5, 0.5, 0.5]], "relaxed_in": "PBEsol", "starting_structure": "a measured one from the Crystallography Open Database", "before_relaxation": {"space_group": "Fm-3m", "cell": {"a": 6.076}, "sites": [["Co", "8c", 0.25, 0.25, 0.25], ["Ti", "4a", 0, 0, 0], ["Sn", "4b", 0.5, 0.5, 0.5]]}}, "values": {"volume_Å3_per_atom": 13.54, "density_g_per_cm3": 8.72, "formation_energy_eV_per_atom": -0.408, "band_gap_eV": 0.0, "magnetic_order": "ferromagnetic", "net_spin_moment_μB_per_formula_unit": 1.99, "largest_atomic_spin_moment_μB": 1.03}, "measured": ["Measured at an unlisted temperature: a = 6.076 Å (Journal of Magnetism and Magnetic Materials 30, 374, 1983; COD 1525529). The relaxed volume is 3.4% smaller."], "notes_on_the_results": {"notes": ["Relaxed Co₂TiSn: space group Fm-3m, 4 atoms in the primitive cell, 13.54 Å³ per atom, 8.72 g/cm³", "Neighbours: Co has 4 Ti at 2.60 Å, 4 Sn at 2.60 Å and 6 Co at 3.00 Å. Ti has 8 Co at 2.60 Å and 6 Sn at 3.00 Å. Sn has 8 Co at 2.60 Å and 6 Ti at 3.00 Å.", "Formation energy: −0.408 eV per atom, from ferromagnetic hcp Co (space group P6_3/mmc), ω-Ti (space group P6/mmm; PBEsol puts this form 14 meV per atom lower than hcp Ti) and white Sn (space group I4_1/amd; PBEsol puts this form 26 meV per atom lower than grey Sn).", "Magnetism: ferromagnetic, with a net moment of 1.99 μB per formula unit (μ₀M = 0.429 T). The moments within atomic spheres, whose radii are about 0.4 of each atom's shortest bond and so grow with it, are Co 1.03 μB.", "This is the lowest state found from eight collinear starts. On the structure relaxed from parallel spins, rougher runs with fewer k-points give the states these energies in meV per Co, by the share of Co–Co pairs that are opposed: parallel, 0; 1/6 at 3.00 Å, +32; half at 3.00 Å (0.7 μB on Co), +51; 1/3 at 3.00 Å (0.8 μB on Co), +61. With each relaxed and with the full k-points, the best other state of short period lies 45 meV per Co higher. An order that turns over less often, as with two layers up and two down, or unevenly, as with one spin in four, lies closer to parallel spins, at +27 meV per Co with the full k-points, but isn't counted as the best other state. The list leaves out further states, from +68 up.", "Band gap (PBEsol): none, so it is a metal. Its electrons could fill whole bands, but these overlap the next by at least 0.81 eV. The density of states at the Fermi level, averaged over about 0.1 eV, is 0.29 per eV per atom. Its spin polarisation is 84%, in favour of the majority spin. It is a half-metal: the minority spin has a gap of 0.36 eV, with the Fermi level 0.26 eV above the gap's lower edge. But the average reaches an edge of that gap, so the polarisation isn't a half-metal's 100% in the other spin, and the crystal may only be near one."]}, "run_times": {"this_calculation": ["PBEsol single point, 10 runs: from 3 s (4 atoms, 6×6×6 k-mesh, spin-polarised) to 28 s (16 atoms, 392 k-points, spin-polarised) on 4 vCPUs (AMD EPYC), summing to 82 s.", "PBEsol relaxation, 3 runs (spin-polarised): from 5 s (4 atoms, 9×9×9 k-mesh, 5 steps) to 12 s (8 atoms, 360 k-points, 5 steps) on 4 vCPUs (AMD EPYC), summing to 27 s.", "PBEsol relaxation (16 atoms, 243 k-points, spin-polarised, 5 steps): 30 s on 16 vCPUs (Intel Xeon).", "PBEsol single point, 3 runs (spin-polarised, light settings): from 4 s to 10 s (both of those: 4 atoms, 9×9×9 k-mesh) on 4 vCPUs (AMD EPYC), summing to 19 s.", "PBEsol single point with band energies, 3 runs (4 atoms, 16×16×16 k-mesh, spin-polarised): from 5 s (bands at 2 k-points) to 6 s (bands at 5 k-points) on 4 vCPUs (AMD EPYC), summing to 17 s.", "Together these used 18 vCPU-minutes."]}}